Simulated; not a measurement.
{"property": "binding of a point defect to a dislocation", "host": "Si", "host_structure": "diamond-cubic", "dislocation": "perfect 60° dislocation", "burgers_vector": "1/2⟨110⟩, 3.85 Å long", "line": "⟨110⟩", "glide_plane": "{111}", "form": "glide set, with a 5/7 ring and its core atoms paired along the line (rings as seen along the line)", "defect": "C in place of Si", "series": ["Substitutes for Si, and its vacancy, at the perfect 60° dislocation (glide set) in Si, by defect", "C in place of Si at the dislocations of Si, by dislocation", "Substitutional C at the perfect 60° dislocation (glide set) in diamond-cubic elements, by host"], "definition": "The defect's energy in the perfect crystal less that at its best place found at the core, each over the same cell without it, so that a positive value means attraction. The defect is defined by the atoms added and removed, and may take any shape. The main value has the Fermi level at the middle of each method's own gap, and on each side the charge that HSE06 makes stable there, among those found. The cores' own bands keep their filling.", "cell": "A periodic cell of 576 atoms, 15.4 Å long along the line, has two straight dislocations of opposite sign. Each lies 18 Å from the nearest other, and the cell was strained to cancel its mean stress, except along the line. They were begun undissociated, and the cell is too small for widely split partials. One dislocation takes the defect.", "method": "Plane-wave PAW DFT in our DFT code, at 0 K, with no vibrations or spin–orbit coupling. Every run has a cutoff of 330 eV (the middle of its fade, and below the program's default for many elements) and Gaussian smearing of 0.01 eV. r²SCAN relaxed the structures, at its own lattice. The values in HSE06 and a dielectric-dependent r²SCAN hybrid (8.5% exact exchange, which is 1/ε∞ in r²SCAN) are single points on those. Each supercell's energy follows our DFT code's search for lower electronic states, magnetic ones included. The reference is a perfect supercell of 576 atoms with the same length along the line. Forces are under 0.02 eV/Å, at the k-point (¼, ¼, ¼). Charged cells have Kumagai and Oba's correction, with r²SCAN's static permittivity (a mean of 11.7), and the two cells are aligned by the potential at the atoms farthest from the cores. A charge counts only where our own test finds its carriers bound to the defect, and not spread through the cell or along a core. A carrier that only a hybrid's own relaxation would trap is missed.", "search": "At the core the learned potential PET-MAD made 79 relaxations, from unlike sites and from random leaps. At each charge of the main search another learned potential relaxed 59 starts. DFT relaxed 12 structures: the lowest of those and some sites picked for their strain or bonding, and at other charges its own lowest and some with a bond opened. The perfect crystal was searched likewise, with 3 in DFT.", "known_errors": "This kind of calculation missed its small check against measurements. In Si, r²SCAN binds neutral O 44% and neutral B 90% more strongly than measured, and neutral Au 53% more weakly, though measurements average over sites. A weaker check of sites, mostly against images of nitride alloys, passed with 9 of 10: in eight cases in GaN, AlN and diamond (four from one experiment) r²SCAN puts the solute on the observed side of the core, as its size alone would, and in GaN it picks the dislocation that gathers more Al, but not the one that gathers more Mg. Binding energies in other hosts, and the charge levels, are unchecked. In 15 repeats, a cell with 1.8 times the atoms changed r²SCAN's binding by 0.025 eV (3%) on average, and by up to 0.08 eV (20%) for a charged dopant in GaAs. In 5, a longer line changed it by 0.016 eV (1%) on average. In 29 random cases, two searches from different seeds, one twice as wide and neither with exchanges of atoms, gave main values within 0.05 eV in 25. For a vacancy and an interstitial in SiC they differed by 0.6 and 0.7 eV (19 and 66%). In 6 cases the energy at some charge differed by over 0.1 eV, so the other charges and the levels are less sure. On 67 bindings in 14 semiconductors, r²SCAN in VASP differed by 0.024 eV (2%) on average, and at most by 0.18 eV (43%), for Cu in InP. That leaves out five in which VASP ended in another spin state, and those in which it gave no value. In 58 tests of r²SCAN, PBEsol and RPBE on small cells, these settings gave forces within 0.5% of those at 600 eV with the default cores.", "doubts": ["Some of these results are doubtful; see the notes after them."], "charge": {"at_the_core": 0, "in_the_perfect_crystal": 0}, "binding_energy_eV": {"r²SCAN": 1.33, "HSE06": 1.37, "dielectric-dependent r²SCAN hybrid": 1.37}, "agreement": "All find attraction. They span 0.04 eV, or 3% of their mean size.", "by_charge": {"+2": {"r²SCAN at the core": "leaves holes in a band", "r²SCAN in the perfect crystal": "leaves holes in a band"}, "0": {"r²SCAN at the core": "4 Si at 1.93–1.98 Å, 0.0 μB", "r²SCAN in the perfect crystal": "4 Si at 2.01–2.02 Å, 0.0 μB", "binding_eV": {"r²SCAN": 1.33, "HSE06": 1.37}}, "−2": {"r²SCAN at the core": "leaves electrons in a band", "r²SCAN in the perfect crystal": "leaves electrons in a band"}}, "charge_levels": {"about": "Transitions between the charges that count, in eV above the perfect crystal's valence edge, so with no shallow, hydrogen-like ones. HSE06 has only the charges that r²SCAN makes stable in or near its gap, at the core or in the crystal. The core's are given only within the window in which the clean core stays neutral, as judged by the clean array's bands and by opening a bond to trap two carriers.", "r²SCAN": {"crystal's_gap": 0.77, "in_the_perfect_crystal": "none found", "window": [0.21, 0.34], "at_the_core": "none found", "binding_eV_with_the_Fermi_level_at_the_window's_ends": [1.33, 1.33]}, "HSE06": {"crystal's_gap": 1.15, "in_the_perfect_crystal": "none found", "window": [0.23, 0.73], "at_the_core": "none found", "binding_eV_with_the_Fermi_level_at_the_window's_ends": [1.37, 1.37]}}, "by_place": {"about": "r²SCAN's binding at each unlike place that it relaxed, with the charge 0 there and in the perfect crystal.", "columns": ["x from the core's middle (Å)", "y", "the clean site's volume (% over the crystal's)", "nearest atoms", "binding (eV)"], "rows": [[-1.0, 2.8, -7.7, "4 Si at 1.93–1.98 Å", 1.33], [-2.0, 3.5, -9.1, "4 Si at 1.93–1.98 Å", 1.3], [1.2, 3.5, -8.1, "4 Si at 1.93–2.04 Å", 1.11], [-0.5, 0.6, 2.6, "4 Si at 1.93–2.10 Å", 0.2], [-9.8, 8.7, 0.2, "4 Si at 2.00–2.02 Å", -0.01, "between the dislocations"], [-0.6, -3.8, 15.1, "4 Si at 2.01–2.25 Å", -1.57]]}, "structures_in_r²SCAN": {"about": "Of the main states. Atoms are given in Å from the guest, with z along the line, and at the core y normal to {111}. The crystal's nearest neighbours are 2.36 Å apart. A Löwdin charge depends on its basis, and suits only a comparison of the two places.", "clean_core": {"period_ang": 7.7, "in_7.70_ang_of_line": {"rings_of_3_4_5_or_7_atoms": {"5": 5, "7": 6}, "atoms_without_their_four_usual_neighbours": {}}, "shortest_and_longest_bonds_ang": {"Si–Si": [2.28, 2.54]}, "least_and_greatest_bond_angle_deg": [91, 138]}, "at_the_core": {"ang_from_the_core's_middle": 2.9, "side": "the extra half-plane's (compressed)", "clean_site's_Voronoi_volume_percent_over_the_crystal's": -7.7, "clean_site's_neighbours": {"Si": 4}, "electron's_potential_energy_at_the_clean_site_over_the_far_atoms'_eV": 0.44, "nearest_atoms": "4 Si at 1.93–1.98 Å", "ang_off_its_site": 0.06, "host_atoms_that_moved_over_0.3_bonds": 0, "Lowdin_charge_e": -0.83, "moment_added_to_the_cell_muB": 0.0, "atoms": ["C 0.00 0.00 0.00", "Si 0.29 -1.91 -0.14", "Si 1.82 0.62 -0.30", "Si -0.94 0.63 -1.59", "Si -0.87 0.47 1.71", "Si 3.03 -0.19 1.47", "Si 0.38 -2.23 -2.57", "Si -3.03 -0.36 -1.69", "Si 2.42 -2.39 0.97", "Si -1.09 2.81 1.88", "Si 2.07 2.92 -0.29", "Si 0.03 -0.14 -3.62", "Si -1.14 2.92 -1.88", "Si -3.02 -0.35 2.06", "Si -1.45 -3.35 0.46", "Si 3.02 -0.22 -2.27", "Si 0.03 -0.20 3.87", "Si -2.73 -2.72 -1.48", "Si 2.13 0.63 3.50", "Si 1.04 3.68 1.68"]}, "in_the_perfect_crystal": {"nearest_atoms": "4 Si at 2.01–2.02 Å", "ang_off_its_site": 0.0, "host_atoms_that_moved_over_0.3_bonds": 0, "Lowdin_charge_e": -0.77, "moment_added_to_the_cell_muB": 0.0, "relaxation_volume_from_the_cell's_pressure_ang3": -25.1, "atoms": ["C 0.00 0.00 0.00", "Si 0.00 2.01 0.00", "Si -1.90 -0.67 0.00", "Si 0.95 -0.67 1.65", "Si 0.95 -0.67 -1.65", "Si -1.08 3.05 1.88", "Si -1.08 3.05 -1.88", "Si -3.24 0.00 -1.88", "Si -3.24 0.00 1.88", "Si -2.15 -3.06 0.00", "Si 1.08 -3.06 1.87", "Si 1.08 -3.06 -1.87", "Si 2.17 3.05 0.00", "Si 3.24 0.01 1.87", "Si 3.24 0.01 -1.87", "Si 0.00 0.00 -3.76", "Si 0.00 0.00 3.76"]}}, "notes_on_the_results": {"doubts": ["In r²SCAN the clean cell would itself take up charge at that Fermi level, so the neutral line isn't the true reference there."]}, "run_times": ["r²SCAN relaxation of the host alone in the dipole's cell, with a search for lower electronic states, in our DFT code (576 atoms): 521 s on 32 vCPUs (Intel Xeon).", "a search of a defect's sites and shapes, with the learned potential PET-MAD, 2 runs (576 atoms): 168 to 194 s each on 16 vCPUs (Intel Xeon).", "r²SCAN relaxation of the defect in the dipole's cell, with a search for lower electronic states, in our DFT code, 12 runs (576 atoms): 342 to 2,094 s each on 32 vCPUs (AMD EPYC, Intel Xeon).", "relaxations with a learned potential, and not DFT, 6 runs (576 atoms): 4 to 11 s each on one shared H100.", "HSE06 single point of the defect in the dipole's cell, with a search for lower electronic states, in our DFT code (576 atoms): 47 s on one H100.", "HSE06 single point of the host alone in the dipole's cell, with a search for lower electronic states, in our DFT code (576 atoms): 46 s on one H200.", "r²SCAN relaxation of carriers that the clean core traps, in the dipole's cell, with a search for lower electronic states, in our DFT code, 2 runs (576 atoms): 480 to 506 s each on 32 vCPUs (AMD EPYC).", "dielectric-dependent r²SCAN hybrid single point of the defect in the dipole's cell, with a search for lower electronic states, in our DFT code (576 atoms): 61 s on one H100.", "dielectric-dependent r²SCAN hybrid single point of the host alone in the dipole's cell, with a search for lower electronic states, in our DFT code (576 atoms): 60 s on one H200.", "r²SCAN relaxation of the host alone in the perfect supercell, with a search for lower electronic states, in our DFT code (576 atoms): 321 s on 32 vCPUs (AMD EPYC).", "r²SCAN relaxation of the defect in the perfect supercell, with a search for lower electronic states, in our DFT code, 3 runs (576 atoms): 323 to 426 s each on 32 vCPUs (AMD EPYC).", "HSE06 single point of the defect in the perfect supercell, with a search for lower electronic states, in our DFT code (576 atoms): 44 s on one H200.", "HSE06 single point of the host alone in the perfect supercell, with a search for lower electronic states, in our DFT code (576 atoms): 47 s on one H100.", "dielectric-dependent r²SCAN hybrid single point of the defect in the perfect supercell, with a search for lower electronic states, in our DFT code (576 atoms): 59 s on one H200.", "dielectric-dependent r²SCAN hybrid single point of the host alone in the perfect supercell, with a search for lower electronic states, in our DFT code (576 atoms): 56 s on one H200."]}